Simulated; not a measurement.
{"formula": "C12H10Cu2N4O8", "space_group": "P2_1/c", "property": "band gap", "method": {"name": "HSE06, without phonons or spin–orbit coupling", "program": "dft", "known_error": "In our tests on nine magnetic oxides of copper, HSE06's gap was always wider than the measured one, by 1.4 eV on average."}, "notes": ["HSE06's band edges were sought on its k-mesh, at points where the ground state's bands lie at or near their edges, and where its own levels pointed to a narrower gap. So a place that symmetry doesn't fix is usually taken from those bands, and is only rough.", "Excitations within a partly filled d shell can absorb light far below this gap.", "Coordinates of k are in the reciprocal axes of the conventional cell.", "The remaining notes are on the crystal's structure and ground state.", "r²SCAN binds monovalent Cu in oxides too weakly against divalent Cu and the metal, by about 0.1 eV for each Cu atom in our test against measurement. So it makes Cu₂O unstable against CuO and Cu, though the real one is stable.", "r²SCAN+rVV10 can choose the wrong magnetic order, or give one to a crystal that really has none."], "structure": {"cell": {"a": 8.704, "b": 7.976, "c": 11.022, "beta": 115.2}, "sites": [["Cu", "4e", 0.0554, 0.1906, 0.2184], ["C", "4e", 0.091, 0.5105, 0.5227], ["C", "4e", 0.1212, 0.5744, 0.1538], ["C", "4e", 0.3078, 0.636, 0.4941], ["C", "4e", 0.3214, 0.1227, 0.4673], ["C", "4e", 0.3582, 0.0465, 0.178], ["C", "4e", 0.4215, 0.5612, 0.6111], ["O", "4e", 0.0372, 0.0519, 0.6536], ["O", "4e", 0.1049, 0.7174, 0.1976], ["O", "4e", 0.2498, 0.2418, 0.3834], ["O", "4e", 0.4353, 0.1433, 0.5808], ["N", "4e", 0.1405, 0.6094, 0.4496], ["N", "4e", 0.1915, 0.0704, 0.1338], ["H", "4e", 0.2178, 0.5656, 0.1141], ["H", "4e", 0.274, -0.0048, 0.4313], ["H", "4e", 0.3495, 0.7162, 0.4343], ["H", "4e", 0.4401, 0.1117, 0.2683], ["H", "4e", 0.4439, 0.0855, 0.8524]], "relaxed_in": "r²SCAN+rVV10", "starting_structure": "a measured one from the Crystallography Open Database"}, "values": {"band_gap_eV": 3.41, "gap_type": "indirect, but nearly direct", "valence_top_at": "near k = (0.09, 0, 0)", "conduction_bottom_at": "zone-boundary point k = (0.5, 0, 0)", "least_direct_gap_eV": 3.43, "least_direct_gap_at": "zone-boundary point k = (0.5, 0, 0)", "sizes_of_the_largest_moments_within_atomic_spheres_μB": {"Cu": 0.74}}, "ground_state": {"method": "r²SCAN+rVV10", "program": "dft", "energy_above_hull_meV_per_atom": 236, "band_gap_eV": 1.76, "magnetic_order": "antiferromagnetic"}, "notes_on_the_results": {"notes": ["The remaining notes are on the crystal's structure and ground state.", "Its volume ends 7% smaller than in the measured structure from which it began. The calculation leaves out thermal and zero-point expansion."]}, "run_times": {"this_property": ["HSE06 single point with band energies (72 atoms, 18 k-points, bands at 7 k-points, spin-polarised): 2.2 min on 32 vCPUs (AMD EPYC)."]}}